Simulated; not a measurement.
{"formula": "Ca3Pd2", "space_group": "R-3", "property": "surface energy and work function", "of": {"face": "(1 0 -1 1)", "termination": "Pd, with Ca at 0.13 Å beneath it as cut"}, "method": {"name": "r²SCAN on a slab", "program": "dft", "known_error": "In our r²SCAN tests, work functions were 0.2 eV too low on average and up to 0.7 (37 faces of 16 crystals), and five elements' mean surface energies within 21% of measurement; compounds' are untested."}, "notes": ["The surface stress is rough: in our test on one face of a metal, it went from 0.8 to 1.9 N/m with the mesh and the thickness.", "The cut breaks 14.5 Ca–Pd (2.92 to 3.37 Å), 7.2 Ca–Ca (3.57 to 3.71 Å) and 1.8 Pd–Pd (2.85 Å) bonds per nm², for the two new faces together.", "The slab is bare and stoichiometric. A learned potential (PET-OMat) chose its cut and starting positions, from which r²SCAN relaxed it. A reconstruction may have been missed, and no other thickness was tried."], "values": {"surface_energy_J_per_m2": 0.68, "work_function_eV": 2.9, "tensile_surface_stress_averaged_over_directions_N_per_m": 0.1, "outer_atoms_move_out_from_slab_middle_A": {"Pd": -0.22}}, "structure": {"cell": {"a": 8.924, "c": 16.886}, "sites": [["Ca", "3a", 0, 0, 0], ["Ca", "6c", 0, 0, 0.2036], ["Ca", "18f", 0.0119, 0.2616, 0.5933], ["Pd", "18f", 0.0213, 0.6093, 0.5657]], "relaxed_in": "r²SCAN", "starting_structure": "a calculated one from the Materials Project", "slab": {"atoms": 30, "thickness_A": 14.1, "surface_cell": {"a": 7.63, "b": 7.63, "gamma": 108.4}}}, "ground_state": {"method": "r²SCAN", "program": "dft", "energy_above_hull_meV_per_atom": 0, "magnetic_order": "none"}, "run_times": {"this_property": ["The learned potential PET-OMat, first guess at the structure, which DFT may not use (15 atoms): 8 s on 4 vCPUs (AMD EPYC).", "The learned potential PET-OMat, screening and relaxations of candidate slabs, 3 runs (at most 112 atoms): from 33 s (1 face) to 3.8 min (15 faces) on 16 vCPUs, summing to 5.0 min.", "r²SCAN relaxation in a fixed cell, 4 runs (cell with vacuum): from 53 s (30 atoms, 25 k-points, 4 steps) to 4.2 min (75 atoms, 12 k-points, 5 steps) on 16 vCPUs (AMD EPYC), summing to 10 min.", "r²SCAN single point, 7 runs: from 66 s (15 atoms, 728 k-points) to 2.8 min (75 atoms, 20 k-points, cell with vacuum) on 16 vCPUs (AMD EPYC), summing to 13 min.", "Together these used 7.6 vCPU-hours.", "These runs were for 4 cuts of its faces together."]}}